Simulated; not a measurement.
{"formula": "CuAuF6", "space_group": "P2_1/c", "property": "effective masses", "method": {"name": "r²SCAN without spin–orbit coupling or phonons, as the bare bands' conductivity masses, averaged over each edge's carriers at 300 K", "program": "The DFT code and BoltzTraP2 26.3.1", "known_error": "We have no test on magnets, whose masses depend strongly on the functional."}, "notes": ["A carrier's mass is the harmonic mean over directions.", "The distance to the next band is the least at one k-point, among the states within 0.1 eV of the edge.", "A density-of-states mass is that of one band with both spins which would hold as many carriers.", "Spin–orbit coupling on its heavy atoms can change the masses markedly.", "The moments are held in their order, which a real crystal may have lost at 300 K. Another order, even of nearly the same energy, can halve or double a heavy mass.", "Coordinates of k are in the reciprocal axes of the conventional cell.", "The remaining notes are on the crystal's structure and ground state.", "r²SCAN can choose the wrong magnetic order, or give one to a crystal that really has none."], "caution": "Some of these results are doubtful; see the notes after them.", "values": {"electron_mass_mₑ": 1.0, "electron_masses_by_direction_mₑ": {"at 5° from the normal to the ab plane": 0.84, "along b": 1.0, "at 5° from a": 1.3}, "electron_density_of_states_mass_mₑ": 2.5, "effective_density_of_conduction_states_at_300_K_per_cm3": 9.8e+19, "conduction_bottom_at": "near k = (0.04, 0.01, 0.24)", "distance_to_the_next_conduction_band_of_its_spin_eV": 0.0, "distance_to_the_conduction_bottom_of_the_other_spin_eV": 0.54, "hole_mass_mₑ": 0.57, "hole_masses_by_direction_mₑ": {"along a": 0.32, "along b": 0.73, "normal to the ab plane": 1.3}, "hole_density_of_states_mass_mₑ": 1.3, "effective_density_of_valence_states_at_300_K_per_cm3": 3.6e+19, "valence_top_at": "zone-boundary point k = (0.5, 0, 0)", "distance_to_the_next_valence_band_of_its_spin_eV": 0.0, "distance_to_the_valence_top_of_the_other_spin_eV": 1.17}, "structure": {"cell": {"a": 5.206, "b": 5.466, "c": 9.181, "beta": 124.49}, "sites": [["Cu", "2a", 0, 0, 0], ["Au", "2d", 0.5, 0, 0.5], ["F", "4e", 0.1308, 0.0236, 0.2406], ["F", "4e", 0.2358, 0.7067, 0.0544], ["F", "4e", 0.3533, 0.1871, 0.0541]], "relaxed_in": "r²SCAN", "starting_structure": "a calculated one from the Alexandria database"}, "ground_state": {"method": "r²SCAN", "program": "dft", "energy_above_hull_meV_per_atom": 44, "magnetic_order": "ferrimagnetic"}, "notes_on_the_results": {"notes": ["Two bands of one spin meet at the valence top, to within 5 meV.", "The gap of these bands, 0.25 eV, is well under HSE06's, 1.17, but HSE06 can overstate the gaps of such compounds, so either may be the nearer.", "The real crystal may be a metal, without these band edges.", "A check of the slopes at some points suggests that the interpolation makes the electrons about 9% too heavy.", "The remaining notes are on the crystal's structure and ground state.", "Without a U, the gap in r²SCAN of a compound with moments on an open d shell can be several times too narrow."]}, "run_times": {"this_property": ["r²SCAN single point with band energies, 6 runs (16 atoms, 200 k-points, spin-polarised): from 13 s (bands at 1 k-point) to 36 s (bands at 320 k-points) on 16 vCPUs (AMD EPYC), summing to 2.2 min.", "BoltzTraP2, band interpolation and Boltzmann transport (16 atoms, 8 bands, 591 irreducible k-points): 6 s on 4 vCPUs (AMD EPYC).", "Together these used 35 vCPU-minutes."]}}